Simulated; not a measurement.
{"formula": "Y3GaC", "space_group": "Pm-3m", "property": "electron–phonon coupling and superconductivity", "method": {"name": "An attempt at harmonic phonons and their coupling to the electrons by linear response in r²SCAN, without spin–orbit coupling", "program": "dft", "known_error": "In our tests, several metals that have been made had an imaginary phonon in PBEsol, and of the 48 that didn't, three had one in r²SCAN."}, "notes": ["The remaining notes are on the crystal's structure and ground state.", "A real form can lie above another if it is made at high pressure or temperature. DFT can also misrank two forms, as r²SCAN puts rutile above anatase, and hcp Co above bcc."], "caution": "The crystal's structure or ground state is in some doubt; see the notes after the results.", "values": {"electron_phonon_coupling_lambda": null, "superconducting_temperature_K": null}, "structure": {"cell": {"a": 4.855}, "sites": [["Y", "3c", 0, 0.5, 0.5], ["Ga", "1a", 0, 0, 0], ["C", "1b", 0.5, 0.5, 0.5]], "relaxed_in": "r²SCAN", "starting_structure": "a calculated one from the Materials Project"}, "ground_state": {"method": "r²SCAN", "program": "dft", "energy_above_hull_meV_per_atom": 8, "magnetic_order": "none"}, "notes_on_the_results": {"notes": ["No value is given. In r²SCAN it has an imaginary harmonic phonon, of 5.3i meV at q = (0.5, 0.5, 0.5) in the reciprocal axes of the cell that is given. The crystal may distort, or be held by its atoms' own motion, or the functional may be wrong. Over the three modes of that frequency, Y has 100% of the atoms' mean square displacement. Of the mean square motion between Y and its nearest neighbours (C), nearly all is across the bonds. There were 2 runs, in which the phonons' mesh, the k-points and the Fermi surface's mesh stood for supercells of the following widths. At 15, 29 and 87 Å, some phonons came out imaginary between the calculated wavevectors. At 17, 34 and 101 Å, a calculated phonon was imaginary, at 5.3i meV.", "The remaining notes are on the crystal's structure and ground state.", "The crystal lies 8 meV per atom above another structure of this formula, one built by analogy with a form of Y₃CdC, in space group Imma.", "The ground state's bands, in r²SCAN, touch or overlap only slightly, and that functional can close a real gap."]}, "run_times": {"this_property": ["r²SCAN single point, 2 runs (5 atoms): 5 s (5×5×5 k-mesh) and 8 s (686 k-points) on 4 vCPUs (AMD EPYC).", "r²SCAN relaxation (5 atoms, 500 k-points, 2 steps): 7 s on 4 vCPUs (AMD EPYC).", "r²SCAN DFPT electron–phonon coupling with its ground state, Boltzmann resistivity and Eliashberg equations, completed despite an imaginary phonon (5 atoms, 6×6×6 k-mesh, 3×3×3 q-mesh, 18×18×18 fine k- and q-mesh): 11 min on 16 vCPUs (AMD EPYC).", "r²SCAN DFPT electron–phonon coupling with its ground state, Boltzmann resistivity and Eliashberg equations, stopped early after an imaginary phonon (5 atoms, 256 k-points, 32-point q-mesh): 74 s on 16 vCPUs (AMD EPYC).", "Together these used 3.2 vCPU-hours."]}}